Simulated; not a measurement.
{"formula": "In4Sn3O12", "space_group": "P1", "property": "refractive index and optical absorption", "method": {"name": "r²SCAN by independent particles, moved to HSE06's gap, without excitons, local fields, phonons or spin–orbit coupling", "program": "dft", "known_error": "In our tests on 54 crystals with direct gaps over 1.2 eV, it missed the refractive index measured below the gap by 3% on average, while Abbe numbers were about a quarter too high, and absorption near the edge was often only half the measured."}, "notes": ["The onsets share the error of HSE06's gap. In our tests on 31 oxides and halides of Zn, Cd, Ga, In, Ge, Sn or Sb, HSE06's gap was nearly always narrower than the measured one, by 0.55 eV on average.", "The remaining notes are on the crystal's structure and ground state.", "The gap of an oxide of Zn, Cd, In or tetravalent Sn in r²SCAN is often half the real one."], "structure": {"cell": {"a": 6.184, "b": 6.242, "c": 6.273, "alpha": 99.47, "beta": 99.46, "gamma": 99.46}, "sites": [["In", "1a", 0, 0, 0], ["In", "1a", 0.0924, 0.5525, 0.2547], ["In", "1a", 0.5343, 0.2897, 0.18], ["In", "1a", 0.7058, 0.8153, 0.4666], ["Sn", "1a", 0.2558, 0.0831, 0.5444], ["Sn", "1a", 0.3968, 0.6902, 0.8627], ["Sn", "1a", 0.7922, 0.3746, 0.7243], ["O", "1a", 0.0781, 0.5859, 0.9063], ["O", "1a", 0.2159, 0.2647, 0.294], ["O", "1a", 0.3022, 0.7595, 0.5544], ["O", "1a", 0.3403, 0.0032, 0.9568], ["O", "1a", 0.4521, 0.373, 0.7511], ["O", "1a", 0.478, 0.6252, 0.1739], ["O", "1a", 0.574, 0.105, 0.4609], ["O", "1a", 0.7147, 0.7684, 0.8058], ["O", "1a", 0.8106, 0.2736, 0.0248], ["O", "1a", 0.8144, 0.4975, 0.4479], ["O", "1a", 0.9856, 0.1179, 0.6822], ["O", "1a", 0.9841, 0.8667, 0.2874]], "relaxed_in": "r²SCAN", "starting_structure": "a calculated one from the Materials Project"}, "values": {"refractive_index_at_long_wavelengths": 2.01, "electronic_permittivity": 4.03, "refractive_index_at_589_nm": 2.07, "birefringence_at_long_wavelengths": 0.005, "birefringence_at_589_nm": 0.005, "abbe_number": 21, "onset_of_direct_absorption_at_1_per_μm_eV": 3.15, "onset_above_band_gap_eV": 0.4, "onset_of_direct_absorption_at_10_per_μm_eV": 4.11, "direct_absorption_at_589_nm_per_μm": 0, "efficiency_of_an_ideal_solar_cell_0.5_μm_thick_by_direct_absorption_percent": 3.9}, "ground_state": {"method": "r²SCAN", "program": "dft", "energy_above_hull_meV_per_atom": 40, "magnetic_order": "none"}, "notes_on_the_results": {"notes": ["Every transition is moved up by 0.97 eV, which makes the least direct gap 2.79 eV, as in HSE06. The band gap in HSE06 is 2.75 eV, and without phonons nothing is absorbed between the two.", "The transition across r²SCAN's least direct gap, at Γ, is weak: its Kane energy 2|p|²/m is 0.41 eV, as a mean over polarisations. The first transition at that point whose mean Kane energy is 1 eV or more lies 0.56 eV higher.", "Direct absorption that is under 1 per μm, but can still matter in a thick piece, begins at the least direct gap of 2.79 eV.", "Some polarisation reaches 1 per μm at 3.00 eV, and at 3.24 eV all of them do, a spread of 0.24 eV. The first polarisation lies at 34° from c and the last at 27° from a, 84° apart.", "Sunlight (AM1.5G) offers 3.6 mA/cm² above the band gap of 2.75 eV, of which a film 500 nm thick on a mirror, with no reflection at its front, absorbs 1.7. With only the radiative loss of a perfect absorber with that gap, a film's efficiency would be 3.9%."]}, "run_times": {"this_property": ["HSE06 single point with band energies (19 atoms, 48 k-points, bands at 1 k-point): 44 s on 16 vCPUs (AMD EPYC).", "r²SCAN single point with independent-particle optics, 2 runs (19 atoms, 96 k-points): 17 s (1 k-point for the optics, 27 empty bands) and 4.5 min (53 empty bands) on 16 vCPUs (AMD EPYC).", "Together these used 89 vCPU-minutes."]}}